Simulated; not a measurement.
{"formula": "Bi3O3(AsO4)", "space_group": "R3m", "property": "Pockels effect", "method": {"name": "r²SCAN perturbation theory for χ⁽²⁾, the Raman tensors, the Born charges and the vibrations at Γ, in a clamped cell at 0 K and at low optical frequency", "program": "The DFT code, with our own scripts for combining those by Veithen, Gonze and Ghosez's formula", "known_error": "In our tests on ten bulk crystals with gaps over 1.5 eV in r²SCAN, a main entry was typically 16% from the measured one and 0.6 to 1.3 times it, but three or four times off against films of AlN and GaN, and other entries were rougher."}, "notes": ["r is in Voigt's notation, with x along a and z along c. Symmetry gives the entries that aren't listed, and all change sign in the inverted crystal.", "Each largest value is over all polarisations of the light and directions of the field. The field's sense, which isn't given, is the one that makes r positive, and its parts' signs follow that.", "A field E changes the refractive index n by −n³rE/2.", "Where a cation has a lone pair, as Pb, Bi and Sn can, r²SCAN can greatly overstate the polar distortion, as it did in PbTiO₃ and Sn₂P₂S₆.", "The tests that give the known error had no compound of Bi.", "The values leave out spin–orbit coupling.", "The remaining notes are on the crystal's structure and ground state.", "With spin–orbit coupling a gap in r²SCAN is usually too narrow, so it needn't be nearer the real one than the gap without."], "caution": "The crystal's structure or ground state is in some doubt; see the notes after the results.", "values": {"largest_r_pm_per_V": 11.2, "largest_n3r_pm_per_V": 133, "largest_n3r_over_the_permittivity_along_the_field_pm_per_V": 4.98, "of_the_largest_r": {"light_polarised": "at θ = 28° from z and φ = −30° from x", "field": "at θ = 29° from z and φ = −30° from x", "electrons_part_pm_per_V": 1.18, "ions_part_pm_per_V": 10.0, "clamped_permittivity_along_the_field": 26.6, "vibrations_that_give_most": [{"frequency_cm-1": 139, "part_pm_per_V": 4.8, "kinetic_energy": "46% on Bi, 29% on As and 24% on O"}, {"frequency_cm-1": 395, "part_pm_per_V": 1.63, "kinetic_energy": "80% on O and 18% on As"}, {"frequency_cm-1": 98, "part_pm_per_V": 1.61, "kinetic_energy": "39% on O, 31% on As and 30% on Bi"}]}, "of_the_largest_n3r": {"light_polarised": "along c", "field": "along c", "refractive_index": 2.302, "r_pm_per_V": 10.9, "electrons_part_pm_per_V": 0.97, "ions_part_pm_per_V": 9.96, "vibrations_that_give_most": [{"frequency_cm-1": 139, "part_pm_per_V": 5.46, "kinetic_energy": "46% on Bi, 29% on As and 24% on O"}, {"frequency_cm-1": 395, "part_pm_per_V": 1.98, "kinetic_energy": "80% on O and 18% on As"}]}, "r_pm_per_V": {"r33": 10.9, "r51": 6.23, "r13": 5.74, "r22": 1.09}, "electrons_parts_pm_per_V": {"r33": 0.97, "r51": 0.69, "r13": 0.76, "r22": 0.85}, "ions_parts_pm_per_V": {"r33": 9.96, "r51": 5.55, "r13": 4.98, "r22": 0.24}, "refractive_indices_for_light_polarised": {"across c": 2.19, "along c": 2.302}}, "structure": {"cell": {"a": 7.977, "c": 9.29}, "sites": [["Bi", "9b", 0.1563, 0.8437, 0], ["As", "3a", 0, 0, 0.6456], ["O", "3a", 0, 0, 0.8309], ["O", "9b", 0.2083, 0.7917, 0.7457], ["O", "9b", 0.2177, 0.7823, 0.2473]], "relaxed_in": "r²SCAN", "starting_structure": "a calculated one, made by putting other elements into a structure from the Materials Project or the Crystallography Open Database and relaxing it with the learned potential PET-OMat"}, "ground_state": {"method": "r²SCAN", "program": "dft", "energy_above_hull_meV_per_atom": 57, "magnetic_order": "none"}, "notes_on_the_results": {"notes": ["The electrons' response keeps r²SCAN's own gap, which is about 2.7 eV on its k-mesh, though a mesh can miss the band edges. The cell is clamped, as above its acoustic resonances, so the part that a piezoelectric strain adds is left out.", "The ratio of n³r to the clamped permittivity along the field is largest for about the same light and field as r.", "The remaining notes are on the crystal's structure and ground state.", "In a separate calculation of its elastic constants at 0 K, a strain lowered the structure's energy, so it came out mechanically unstable. These values are for it undistorted.", "Without spin–orbit coupling, a wide gap in r²SCAN of an oxide of Bi is typically within about 10% of the measured edge of absorption."]}, "run_times": {"this_property": ["r²SCAN DFPT Raman tensors and χ⁽²⁾ with their ground state (11 atoms, 4×4×4 k-mesh, 6×6×6 k-mesh for the density and further k-points of its own for the field's response): 52 s on 16 vCPUs (Intel Xeon).", "r²SCAN DFPT Γ-point phonons, permittivity and Born charges with their ground state (11 atoms, 108 k-points, further k-points of its own for the field's response): 2.3 min on 4 vCPUs (Intel Xeon Platinum 8488C).", "Together these used 23 vCPU-minutes."]}}